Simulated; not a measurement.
{"formula": "YAg8Ga4", "space_group": "I4/mmm", "property": "optical response and colour of a metal", "method": {"name": "r²SCAN", "program": "dft", "known_error": "In our tests on 21 metals, its reflectance near 633 nm missed the measured one by 4 percentage points in the median, but by 19 to 28 in copper, TiN and AuAl₂, and in an earlier test by 38 in VN."}, "notes": ["The spectrum is that of independent particles, without local fields or spin–orbit coupling. The free electrons' damping isn't calculated, but taken as 0.1 eV. The transitions between bands are smeared by 0.1 eV, and their lifetimes, which would smooth peaks and dips, are left out.", "A reflectance is a flat surface's at normal incidence, and the colour is that of its mirror reflection in daylight. They and ε are means over polarisations. The film is free-standing and has that mean ε, and the sunlight is AM1.5G. The sphere is far smaller than the wavelength, and a value for a range is a mean over photon energy.", "r²SCAN puts the filled d bands of Ag too high, so any transitions from them begin too low, in a true metal by some tenths of an eV.", "The lowest plasmon is taken as the first energy at which ε₁ rises through zero with an ε₂ under 2, or under 5 if that zero is sharp. The strongest peak of energy loss can lie far higher. Over 8 eV ε₁ often grazes zero, so the plasmon can be many eV wide, and another zero could have counted. Its energy hasn't been tested against measurement."], "structure": {"cell": {"a": 9.298, "c": 5.293}, "sites": [["Y", "2a", 0, 0, 0], ["Ag", "8i", 0.3474, 0, 0], ["Ag", "8j", 0.2845, 0.5, 0], ["Ga", "8f", 0.25, 0.25, 0.25]], "relaxed_in": "r²SCAN", "starting_structure": "a calculated one from the Alexandria database"}, "values": {"unscreened_plasma_energy_of_free_electrons_eV": 5.03, "least_unscreened_plasma_energy_over_polarisations_eV": 4.59, "polarisation_of_plasmon_and_onset": "along c", "lowest_plasmon_eV": 9.97, "interband_onset_eV": null, "reflectance_percent": {"450 nm": 61, "550 nm": 68, "633 nm": 71, "650 nm": 71}, "permittivity_at_633_nm": {"ε1": -16, "ε2": 21}, "interband_ε2": {"0.5 eV": 97, "0.75 eV": 53, "1 eV": 46, "1.25 eV": 40, "1.5 eV": 30, "2 eV": 19, "3 eV": 10, "5 eV": 4.7}, "plasmonic_quality_−ε1/ε2_at_633_nm": 0.75, "colour_CIELAB": {"L*": 86, "a*": 1, "b*": 6, "C*": 6}, "sunlight_absorbed_by_an_opaque_piece_percent": 30, "daylight_through_a_10_nm_film_percent": 25, "width_of_hyperbolic_range_eV": 0.0, "absorption_of_a_small_sphere_in_water_um2_per_um3": {"400 to 700 nm": 17, "700 to 1350 nm": 3.6}, "mean_interband_ε2_from_800_to_2500_nm": 49}, "ground_state": {"method": "r²SCAN", "program": "dft", "energy_above_hull_meV_per_atom": 49, "magnetic_order": "none"}, "notes_on_the_results": {"notes": ["The free electrons' plasma energy is 5.03 eV (4.6 across c and 5.8 along c). The plasmon is given for light polarised along c, where the crystal conducts best. With the transitions between bands, the lowest plasmon lies at 9.97 eV, where that polarisation's ε₁ rises through zero and ε₂, with the free electrons' part, is 1.7.", "For light polarised along c, the ε₂ of the transitions between bands is already over 1 at 0.3 eV, the lowest energy that is looked at, so no onset is given. A clear window, in which it stays under 1 just above the plasmon, is looked for only where the plasmon lies under 5 eV.", "The absorption of a small sphere of it in water has no strong, clear peak between 0.5 and 5 eV, but rises to 110 μm² per μm³ by 5 eV. The sphere's plasmon needs ε₁ near −3.5 and a small ε₂."]}, "run_times": {"this_property": ["r²SCAN single point with independent-particle optics (13 atoms, 256 k-points, 128-point k-mesh for the optics, 183 bands, k·p interpolation between the k-points): 68 s on 4 vCPUs (Intel Xeon)."]}}